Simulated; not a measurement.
{"formula": "Rb2PbPuO6", "space_group": "R-3m", "property": "Bader charges", "method": {"name": "r²SCAN, with Bader's analysis of the density", "program": "our DFT code", "known_error": "In our tests on over 100 crystals, our DFT code's and VASP's mean charges of an element differed by 0.01 e in the median, and by about 0.3 e at most, in perchlorates, where our DFT code's match a calculation with all the electrons."}, "notes": ["Sites are numbered by element in the order of the structure's list, and are given only where an element's atoms differ by 0.05 e or more.", "A Bader charge is not an oxidation state: in a salt it's usually smaller, and in an alloy it also counts how the atoms share the space.", "Our own script averages the atoms' charges, and gives any maximum of the density on a bond between two like atoms of a non-metal or metalloid to those atoms.", "The values leave out spin–orbit coupling.", "The remaining notes are on the crystal's structure and ground state.", "A partly filled 5f shell has several states in r²SCAN, and a calculation can end in one that is up to 0.1 eV per atom above the lowest, with another gap and another ranking of the magnetic orders. An order of the 5f electrons can distort a crystal far more here than it really does: in our tests it strained a cubic one by 3.5%.", "r²SCAN puts the filled 5f levels of plutonium too high and the empty ones too low, so the real gap may be much wider than r²SCAN's, as it was by 1.5 to 2 eV in our tests of three dioxides.", "r²SCAN can choose the wrong magnetic order, or give one to a crystal that really has none."], "caution": "The crystal's structure or ground state is in some doubt; see the notes after the results.", "structure": {"cell": {"a": 6.108, "c": 30.145}, "sites": [["Rb", "6c", 0, 0, 0.1247], ["Rb", "6c", 0, 0, 0.3747], ["Pb", "3a", 0, 0, 0], ["Pb", "3b", 0, 0, 0.5], ["Pu", "6c", 0, 0, 0.2463], ["O", "18h", 0.1503, 0.8497, 0.7155], ["O", "18h", 0.161, 0.839, 0.2079]], "relaxed_in": "r²SCAN", "starting_structure": "a calculated one from the Alexandria database"}, "values": {"mean_charges_e": {"Rb": 0.86, "Pb": 1.83, "Pu": 2.72, "O": -1.04}, "charges_of_unlike_sites_e": {"Pb1": 1.53, "Pb2": 2.12}, "mean_basin_volumes_Å3": {"Rb": 22.7, "Pb": 16.9, "Pu": 13.0, "O": 14.5}}, "ground_state": {"method": "r²SCAN", "program": "our DFT code", "energy_above_hull_meV_per_atom": 34, "magnetic_order": "antiferromagnetic"}, "notes_on_the_results": {"notes": ["The remaining notes are on the crystal's structure and ground state.", "The crystal's relaxation began in space group Fm-3m with 10 atoms in the primitive cell, and didn't keep that symmetry.", "The ground state's moments on plutonium are the spins alone, without the orbital moments that spin–orbit coupling brings. The real moments on plutonium, and their order, may be quite different, or they may vanish.", "Against the structure on which the magnetic orders were first compared, the lowest one's relaxation shifts atoms by up to 0.15 Å.", "The ground state's band edges weren't searched for again with spin–orbit coupling, so its gap with that may be too wide."]}, "run_times": {"this_property": ["Our DFT code, r²SCAN single point with Bader charges (40 atoms, 100 k-points, spin-polarised): 37 s on 16 vCPUs (AMD EPYC)."]}}